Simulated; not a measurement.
{"formula": "YScCr2O6", "space_group": "R3", "property": "piezoelectric response", "method": {"name": "r²SCAN+U (U = 1 eV on Cr), from the Berry phases and stresses of strained cells, the Born charges and the vibrations at Γ, at 0 K, with those charges from Berry phases, and with the electronic permittivity in HSE06, in its magnetic order", "program": "dft", "known_error": "In our tests of r²SCAN on three crystals like wurtzite, d₃₃ was 2 to 20% from the measured one, and a soft crystal's coefficients, or those whose electrons' and atoms' parts largely cancel, can be much further off; none of those tests was on a magnet."}, "notes": ["The coefficients are the independent ones of one domain, in Voigt's notation, with x along a and y in the plane of a and b. e is for a held strain, and d for a free crystal. Both change sign in the inverted crystal.", "The remaining notes are on the crystal's structure and ground state.", "In our tests on oxides, the gap in r²SCAN with a U missed measured ones by 0.5 eV on average, and was about as often too wide as too narrow.", "r²SCAN+U can choose the wrong magnetic order, or give one to a crystal that really has none."], "caution": "Some of these results are doubtful; see the notes after them.", "values": {"largest_longitudinal_e_C_per_m2": 2.11, "largest_longitudinal_d_pC_per_N": 13.2, "largest_shear_d_pC_per_N": 13.5, "size_of_hydrostatic_d_pC_per_N": 8.0, "largest_longitudinal_g_mV_m_per_N": 81.8, "largest_thickness_coupling_k2_percent": 13.8, "largest_shear_thickness_coupling_k2_percent": 9.6, "largest_clamped_film_e31f_C_per_m2": 0.97, "largest_harvesting_figure_GPa": 6.7, "e_C_per_m2": {"e11": -0.34, "e14": 0.06, "e15": -0.1, "e22": 0.31, "e31": -0.28, "e33": -2.11}, "d_pC_per_N": {"d11": -1.9, "d14": 0.3, "d15": -1.5, "d22": 1.9, "d31": 2.6, "d33": -13.2}, "elastic_constants_GPa": {"C11": 342, "C12": 167, "C13": 121, "C33": 207, "C44": 106, "C14": -12.1, "C15": -4.4}}, "structure": {"cell": {"a": 5.29, "c": 13.541}, "sites": [["Y", "3a", 0, 0, 0], ["Sc", "3a", 0, 0, 0.4866], ["Cr", "3a", 0, 0, 0.2746], ["Cr", "3a", 0, 0, 0.7774], ["O", "9b", 0.0134, 0.3824, 0.5343], ["O", "9b", 0.0201, 0.607, 0.0373]], "relaxed_in": "r²SCAN+U (U = 1 eV on Cr)", "starting_structure": "a calculated one from the Alexandria database"}, "ground_state": {"method": "r²SCAN+U", "program": "dft", "energy_above_hull_meV_per_atom": 63, "magnetic_order": "antiferromagnetic"}, "notes_on_the_results": {"notes": ["Those differ slightly, which adds to the error of any difference between the runs, and can by itself fail a check.", "Perturbation theory here doesn't take r²SCAN with spin, so the electronic permittivity, on which k² and g rest in part, is HSE06's. The field's k-mesh was a little too coarse. So HSE06's response is corrected by half of the change that PBEsol+U shows from that mesh to a converged one, since HSE06's electronic permittivity changed by about that share in our tests. Uncorrected, the mean electronic permittivity is 4.55. In our tests HSE06's electronic permittivity was 5% below the measured one in MnO, and 7 to 25% below PBEsol+U's in four oxides.", "The longitudinal e is largest in size along c, at −2.11 C/m². Of that, +0.05 comes from the electrons with the atoms held, and −2.16 from the atoms' shifts.", "A plate's most nearly longitudinal thickness vibration has a coupling k² of up to 13.8%, with the plate's normal along c. Along it, the static permittivity with the cell held is 15.2, and the stiffness against stretching is 207 GPa. A shear thickness vibration's k² is up to 9.6%, with the normal along (x, y, z) = (0.09, 0.57, 0.82). Its motion is along (x, y, z) = (−0.15, −0.68, 0.72), with an e of 1.01 C/m² in size and a stiffness at zero field of 73.7 GPa. The static permittivity along that normal is 14.7.", "In a film that its substrate holds in the plane, the transverse coefficient e₃₁,f, which is the charge on its faces for a stretch in the plane, is up to 0.97 C/m² in size, with the film's normal along (x, y, z) = (0.10, 0.00, 0.99). With that normal, e₃₁,f is +0.97 C/m² for a stretch along (x, y, z) = (−0.25, 0.97, 0.03), against +0.87 for one across that. Of the +0.97, −0.08 comes from the electrons with the atoms held, and +1.05 from the atoms' shifts, to which the vibration at 255 cm⁻¹ (63% Sc and 28% Cr, by kinetic energy) gives +0.53. The harvesting figure e₃₁,f²/ε is up to 6.7 GPa, with the normal along (x, y, z) = (−0.05, 0.84, 0.54), where e₃₁,f is 0.94 C/m² in size and the film's relative permittivity is 14.8.", "In size, the largest longitudinal d is 13.2 pC/N, along c. The largest voltage coefficient g of a plate with electrodes on its faces, which is d over the free crystal's permittivity, both along its normal, is 81.8 mV m/N, along c. The largest shear coefficient of any cut is 13.5 pC/N in size, with the field along (x, y, z) = (0.17, 0.60, 0.78), and the shear in a plane that contains the field. The hydrostatic coefficient, which is the polarisation that an equal pressure on all sides gives, is 8.0 pC/N in size. For a field along the polar axis, in whichever sense gives the larger result, the least of the three principal strain coefficients is −2.6 pC/N.", "For comparison, the crystal was relaxed again and calculated wholly in PBEsol, with a U of 2.8 eV on Cr. Its volume there is 1.2% smaller. Its gap on the k-mesh is then 2.72 eV. That gives a largest longitudinal e of 2.01 C/m² and d of 13.6 pC/N. That relaxation, and any run in PBEsol with phonons or Berry phases, count in this record's times, but not in its values."]}, "run_times": {"this_property": ["r²SCAN+U finite-difference Γ-point phonons with their ground state (20 atoms, 49 k-points, spin-polarised): 5.9 min on 16 vCPUs (Intel Xeon).", "r²SCAN+U single point with Berry-phase polarisation, 26 runs (20 atoms, 5×5×5 k-mesh, spin-polarised): 14 to 69 s each on 16 vCPUs, summing to 19 min.", "HSE06 single point (20 atoms, 16 k-points, spin-polarised): 28 s on 16 vCPUs (Intel Xeon).", "HSE06 DFPT permittivity and Born charges with their ground state (20 atoms, 16 k-points, spin-polarised): 14 min on 16 vCPUs (Intel Xeon).", "PBEsol+U single point (20 atoms, 49 k-points, spin-polarised): 16 s on 4 vCPUs (Intel Xeon).", "PBEsol+U single point, 2 runs (20 atoms, 196 k-points, spin-polarised): 12 to 17 s each on 16 vCPUs.", "PBEsol+U single point with band energies, 6 runs (20 atoms, 196 k-points, spin-polarised): from 13 s (bands at 15 k-points) to 21 s (bands at 48 k-points) on 16 vCPUs (Intel Xeon), summing to 1.7 min.", "PBEsol+U DFPT permittivity and Born charges with their ground state (20 atoms, 16 k-points, spin-polarised): 51 s on 16 vCPUs (Intel Xeon).", "PBEsol+U DFPT permittivity and Born charges with their ground state (20 atoms, 64 k-points, further k-points of its own for the field's response, spin-polarised): 36 s on 16 vCPUs (Intel Xeon).", "PBEsol+U relaxation (20 atoms, 49 k-points, spin-polarised, 5 steps): 9 s on 16 vCPUs (Intel Xeon).", "PBEsol+U DFPT Γ-point phonons, permittivity and Born charges with their ground state (20 atoms, 75 k-points, further k-points of its own for the field's response, spin-polarised): 2.2 min on 16 vCPUs (Intel Xeon).", "PBEsol+U single point with Berry-phase polarisation (20 atoms, 5×5×5 k-mesh, spin-polarised): 29 s on 4 vCPUs (Intel Xeon).", "PBEsol+U single point with Berry-phase polarisation, 4 runs (20 atoms, 5×5×5 k-mesh, spin-polarised): 20 to 29 s each on 16 vCPUs (Intel Xeon), summing to 93 s.", "Together these used 13 vCPU-hours."]}}